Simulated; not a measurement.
{"formula": "AgCO2", "space_group": "P2_1/c", "property": "phonon spectrum", "method": {"name": "harmonic phonons by finite displacements in r²SCAN", "program": "The DFT code for the forces and phonopy 4.13 for the interpolation, with our own scripts for the force constants and sums", "known_error": "In our tests of r²SCAN on insulators without moments, the highest optical frequency at Γ, without any longitudinal shift, was typically 1.3% from the measured one (91 crystals) and the entropy at 298 K 1.2% (62), with nine in ten within about 6 and 4%, but one soft polar mode was 30% too low."}, "notes": ["The force constants are from frozen waves at 12 distinct wavevectors, on a superlattice that is at least 12 Å across.", "The LO–TO splitting is from Born charges and ε∞ found by perturbation theory with r²SCAN.", "The optical frequencies at Γ are without the shift of the longitudinal modes.", "The sums over the modes are given whether or not the crystal survives to each temperature, and leave out anharmonicity and thermal expansion.", "An instability between the calculated wavevectors could be missed, as could a weak one to a uniform strain.", "The Debye temperature is that of a Debye spectrum with the same mean frequency, and can lie far from the usual one, which rests on the sound waves.", "The dispersion's lines are in the reciprocal axes of the conventional cell, and run from Γ up to the wave that doubles the primitive cell. A point with * is interpolated, which is least sure for the lowest branches, and can make a real mode imaginary. At ζ = 0 the longitudinal modes have their shift for that direction.", "Wavevectors q are in the reciprocal axes of the conventional cell.", "The remaining notes are on the crystal's structure and ground state.", "r²SCAN puts Cu's and Ag's filled d levels too high, so such a compound's gap is typically 0.8 to 1.5 eV too narrow, and can close."], "caution": "Some of these results are doubtful; see the notes after them.", "values": {"has_imaginary_modes": null, "highest_frequency_cm-1": 1664, "optical_frequencies_at_gamma_cm-1": [38, 39, 41, 65, 66, 79, 87, 88, 103, 114, 115, 120, 127, 131, 141, 143, 150, 171, 194, 198, 211, 260, 268, 402, 410, 518, 522, 522, 530, 599, 607, 775, 778, 838, 838, 901, 905, 1327, 1338, 1407, 1408, 1577, 1579, 1606, 1653], "highest_longitudinal_frequency_at_gamma_cm-1": 1664, "frequencies_at_zone_boundary_cm-1": {"q = (1/2, 1/2, 0)": [11, 11, 51, 51, 65, 65, 73, 73, 98, 98, 106, 106, 127, 127, 148, 148, 169, 169, 174, 174, 182, 182, 210, 210, 272, 272, 404, 404, 522, 522, 549, 549, 603, 603, 775, 775, 834, 834, 903, 903, 1330, 1330, 1407, 1407, 1565, 1565, 1589, 1589], "q = (1/2, 1/2, 1/2)": [11, 11, 50, 50, 53, 53, 70, 70, 99, 99, 123, 123, 123, 123, 151, 151, 164, 164, 178, 178, 179, 179, 211, 211, 270, 270, 404, 404, 522, 522, 549, 549, 603, 603, 775, 775, 834, 834, 903, 903, 1330, 1330, 1407, 1407, 1565, 1565, 1589, 1589], "q = (0, 0, 1/2)": [22, 22, 34, 34, 50, 50, 74, 74, 80, 80, 101, 101, 109, 109, 118, 118, 129, 129, 160, 160, 196, 196, 202, 202, 267, 267, 407, 407, 522, 522, 524, 524, 603, 603, 777, 777, 838, 838, 903, 903, 1332, 1332, 1408, 1408, 1593, 1593, 1656, 1656], "q = (0, 1/2, 0)": [38, 38, 40, 40, 50, 50, 72, 72, 100, 100, 110, 110, 121, 121, 126, 126, 139, 139, 163, 163, 171, 171, 200, 200, 231, 231, 426, 426, 524, 524, 530, 530, 593, 593, 787, 787, 838, 838, 902, 902, 1343, 1343, 1409, 1409, 1578, 1578, 1629, 1629], "q = (0, 1/2, 1/2)": [39, 39, 42, 42, 69, 69, 71, 71, 94, 94, 108, 108, 114, 114, 126, 126, 136, 136, 163, 163, 178, 178, 196, 196, 234, 234, 426, 426, 524, 524, 529, 529, 594, 594, 787, 787, 838, 838, 902, 902, 1340, 1340, 1408, 1408, 1606, 1606, 1614, 1614], "q = (1/2, 0, 0)": [48, 49, 53, 54, 71, 74, 93, 95, 107, 113, 115, 122, 132, 148, 153, 158, 160, 161, 175, 175, 176, 179, 197, 209, 231, 235, 426, 426, 525, 528, 547, 547, 589, 593, 780, 780, 834, 834, 901, 903, 1327, 1329, 1409, 1409, 1576, 1577, 1579, 1579], "q = (1/2, 0, 1/2)": [49, 49, 50, 50, 57, 57, 102, 102, 117, 117, 125, 125, 136, 136, 154, 154, 164, 164, 166, 166, 188, 188, 202, 202, 229, 229, 425, 425, 527, 527, 547, 547, 591, 591, 780, 780, 834, 834, 902, 902, 1328, 1328, 1409, 1409, 1573, 1573, 1582, 1582]}, "dispersion_cm-1": {"(ζ, 0, 0)": {"ζ = 0": [0, 0, 0, 38, 39, 41, 65, 68, 87, 88, 100, 103, 114, 115, 120, 127, 135, 141, 150, 151, 171, 194, 198, 211, 266, 268, 402, 411, 518, 522, 530, 537, 599, 607, 775, 781, 838, 838, 901, 905, 1327, 1342, 1407, 1408, 1579, 1606, 1607, 1653], "ζ = 1/4*": [41, 45, 46, 49, 57, 67, 73, 86, 103, 106, 115, 117, 121, 128, 128, 136, 137, 154, 159, 171, 176, 185, 195, 207, 253, 254, 414, 418, 522, 528, 539, 542, 597, 599, 778, 780, 836, 836, 902, 903, 1328, 1334, 1408, 1409, 1577, 1591, 1593, 1612], "ζ = 1/2": [48, 49, 53, 54, 71, 74, 93, 95, 107, 113, 115, 122, 132, 148, 153, 158, 160, 161, 175, 175, 176, 179, 197, 209, 231, 235, 426, 426, 525, 528, 547, 547, 589, 593, 780, 780, 834, 834, 901, 903, 1327, 1329, 1409, 1409, 1576, 1577, 1579, 1579]}, "(0, ζ, 0)": {"ζ = 0": [0, 0, 0, 38, 39, 41, 65, 66, 79, 87, 94, 103, 114, 116, 120, 127, 131, 141, 143, 150, 171, 194, 198, 211, 260, 296, 402, 410, 518, 522, 525, 530, 599, 607, 778, 786, 838, 838, 901, 905, 1338, 1347, 1407, 1408, 1577, 1579, 1606, 1654], "ζ = 1/4*": [26, 29, 38, 41, 41, 59, 72, 78, 83, 96, 101, 104, 115, 115, 118, 130, 134, 135, 150, 153, 174, 180, 190, 212, 246, 273, 413, 418, 522, 523, 525, 531, 596, 601, 783, 787, 838, 838, 900, 904, 1340, 1346, 1408, 1409, 1577, 1578, 1613, 1646], "ζ = 1/2": [38, 38, 40, 40, 50, 50, 72, 72, 100, 100, 110, 110, 121, 121, 126, 126, 139, 139, 163, 163, 171, 171, 200, 200, 231, 231, 426, 426, 524, 524, 530, 530, 593, 593, 787, 787, 838, 838, 902, 902, 1343, 1343, 1409, 1409, 1578, 1578, 1629, 1629]}, "(0, 0, ζ)": {"ζ = 0": [0, 0, 0, 38, 39, 41, 65, 67, 79, 87, 88, 103, 114, 115, 120, 127, 135, 141, 150, 171, 189, 194, 198, 211, 260, 268, 402, 413, 518, 522, 523, 530, 599, 607, 775, 778, 838, 838, 901, 905, 1327, 1338, 1407, 1408, 1579, 1606, 1653, 1658], "ζ = 1/4*": [12, 17, 33, 40, 43, 43, 61, 71, 76, 84, 96, 104, 111, 116, 117, 123, 133, 134, 154, 167, 192, 195, 199, 207, 263, 268, 403, 411, 520, 522, 523, 529, 600, 606, 776, 778, 838, 838, 901, 905, 1329, 1336, 1407, 1408, 1583, 1603, 1654, 1657], "ζ = 1/2": [22, 22, 34, 34, 50, 50, 74, 74, 80, 80, 101, 101, 109, 109, 118, 118, 129, 129, 160, 160, 196, 196, 202, 202, 267, 267, 407, 407, 522, 522, 524, 524, 603, 603, 777, 777, 838, 838, 903, 903, 1332, 1332, 1408, 1408, 1593, 1593, 1656, 1656]}}, "density_of_states": {"bin_width_cm-1": 100, "percent_of_modes": [19, 28, 7, 0, 4, 11, 2, 4, 4, 4, 0, 0, 0, 4, 4, 6, 3]}, "mean_frequency_cm-1": 507, "mean_frequency_by_element_cm-1": {"Ag": 89, "C": 949, "O": 494}, "debye_temperature_of_the_mean_frequency_K": 972, "widest_gap_cm-1": 422, "branch_groups": [{"branches": 24, "range_cm-1": [0, 215], "kinetic_energy_percent": {"Ag": 48, "O": 45}}, {"branches": 2, "range_cm-1": [228, 296], "kinetic_energy_percent": {"O": 61, "C": 23, "Ag": 16}}, {"branches": 2, "range_cm-1": [402, 426], "kinetic_energy_percent": {"O": 94}}, {"branches": 4, "range_cm-1": [518, 549], "kinetic_energy_percent": {"O": 60, "C": 40}}, {"branches": 2, "range_cm-1": [589, 607], "kinetic_energy_percent": {"O": 84, "C": 16}}, {"branches": 2, "range_cm-1": [775, 788], "kinetic_energy_percent": {"O": 73, "C": 27}}, {"branches": 2, "range_cm-1": [834, 838], "kinetic_energy_percent": {"C": 89, "O": 11}}, {"branches": 2, "range_cm-1": [900, 905], "kinetic_energy_percent": {"O": 71, "C": 29}}, {"branches": 2, "range_cm-1": [1327, 1347], "kinetic_energy_percent": {"O": 56, "C": 44}}, {"branches": 2, "range_cm-1": [1406, 1410], "kinetic_energy_percent": {"C": 62, "O": 38}}, {"branches": 4, "range_cm-1": [1565, 1664], "kinetic_energy_percent": {"C": 72, "O": 28}}], "zero_point_energy_meV_per_atom": 94.3, "vibrational_free_energy_meV_per_atom": {"50 K": 94, "100 K": 90, "200 K": 76, "298 K": 54, "600 K": -43, "1000 K": -223}, "vibrational_entropy_J_per_K_mol_atoms": {"50 K": 3.8, "100 K": 9.4, "200 K": 17.9, "298 K": 24.1, "600 K": 37.2, "1000 K": 48.5}, "isochoric_heat_capacity_J_per_K_mol_atoms": {"50 K": 5.9, "100 K": 10.3, "200 K": 14.2, "298 K": 16.6, "600 K": 20.9, "1000 K": 23.1}, "isochoric_specific_heat_at_298_K_J_per_g_K": 0.438, "mean_on_site_force_constant_N_per_m": {"Ag": 73, "C": 830, "O": 409}, "rms_displacement_along_one_axis_at_298_K_Å": null, "rms_displacement_along_one_axis_at_0_K_Å": null, "rms_displacement_by_axis_at_298_K_Å": null}, "structure": {"cell": {"a": 3.348, "b": 6.308, "c": 9.456, "beta": 103.18}, "sites": [["Ag", "4e", 0.1341, 0.0047, 0.1529], ["C", "4e", 0.4024, 0.6114, 0.0027], ["O", "4e", 0.1561, 0.6724, 0.8891], ["O", "4e", 0.497, 0.2119, 0.3801]], "relaxed_in": "r²SCAN", "starting_structure": "a measured one from the Crystallography Open Database"}, "ground_state": {"method": "r²SCAN", "program": "dft", "energy_above_hull_meV_per_atom": 186, "magnetic_order": "none"}, "notes_on_the_results": {"notes": ["The zone's boundary is listed only where a wave doubles the cell. The softest mode there has 83% of its kinetic energy on Ag and 12% on O. Ag moves furthest.", "A mode at Γ or on the zone's boundary is too soft, beside the calculation's noise, to be sure of its frequency or that it's real, so the displacements are unsettled and may be far off, and the sums at 50 to 200 K are less sure than the rest."]}, "run_times": {"this_property": ["r²SCAN single point (16 atoms, 128 k-points): 22 s on 4 vCPUs (AMD EPYC).", "r²SCAN single point, 108 runs: from 10 s (16 atoms, 128 k-points) to 35 s (32 atoms, 64 k-points) on 16 vCPUs (AMD EPYC), summing to 39 min.", "r²SCAN single point, 49 runs (64 atoms, 32 k-points): 29 to 83 s each on 16 vCPUs, summing to 41 min.", "r²SCAN DFPT permittivity and Born charges with their ground state (16 atoms, 72 k-points, further k-points of its own for the field's response): 17 s on 16 vCPUs (AMD EPYC).", "phonopy, phonon spectrum and thermal properties from given force constants (16 atoms): 6 s on 4 vCPUs (AMD EPYC).", "phonopy, phonon density of states from given force constants (16 atoms): 3 s on 4 vCPUs (AMD EPYC).", "phonopy, phonon dispersion from given force constants (16 atoms): 2 s on 4 vCPUs (AMD EPYC).", "Together these used 21 vCPU-hours."]}}